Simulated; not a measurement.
{"material": "amorphous SiO₂/largely crystalline HfO₂ with an oxide layer of 75% Ge and 25% Nb", "family": "dipole layers between amorphous silica and largely crystalline hafnia", "design": {"dopant": "Nb", "codopant": "Ge", "share": 75}, "added_cations_1e14_per_cm2": {"Ge": 5.44, "Nb": 1.81}, "method": "Learned potentials made this structure. NEP89 quenched the two films, and PET-MAD relaxed them, and then, with every mass set to 25 u, melted the middle of the stack at 5000 K, held it at 3200 K for 4.5 ps, cooled it to 1400 K in 9 ps and then to 100 K, and relaxed it. r²SCAN at 500 eV (PAW, Γ point, dipole correction) then relaxed it for up to 12 steps, towards 0.12 eV/Å. Atoms tagged 0 stayed where the potentials put them, and those tagged 2 moved as one body. The undoped stacks' and crystalline oxides' values were calculated beforehand in the DFT code, with the same PAW files. A threshold shift is the vacuum step of a blank, which is the same stack with a layer of HfO₂, less this stack's.", "check_against_measurements": "This method missed its check: for six elements, differences between mean shifts were 0.32 V off, where 0.25 was allowed and predicting no change gives 0.44. That supports a large change's direction, and not its size. The other quantities are unchecked. No measured shift was compared for Ge. No measured shift was compared for Nb.", "limits": "There is no silicon channel, gate metal or fixed charge, and the layer was put at the interface by hand. The potentials have no explicit long-range electrostatics. PET-MAD's energies favour large dipoles more than r²SCAN's do, so it probably exaggerates differences between layers. The slab's free faces can set its gap. The melt's height is fixed by an assumed volume for each oxide, which the added thickness mostly repeats.", "note": "This is one small glass. Its step scatters from glass to glass by 0.6 to 1.2 V, depending on the layer, so only the mean of many is a prediction. A state's shares are as the DFT code divides it among the atoms, and another division would give other shares.", "zero_of_the_shifts": "The blank only adds HfO₂ to HfO₂, which should shift nothing, yet its vacuum step lies 0.26 ± 0.05 V from that of the stack with no layer, for an unknown cause. So the zero of these shifts is unsure by about that much, and those from the blank were mostly more negative than the measured ones. This layer's mean shift is negative from the blank and positive from the stack with no layer, so the calculation doesn't show which way it moves a threshold.", "threshold_shift_of_all_cells_V": {"mean": -0.084, "standard_error": 0.078, "cells": 128, "mean_from_the_stack_with_no_layer": 0.18}, "r2SCAN": {"vacuum_step_hafnia_less_silica_eV": -1.801, "slab_gap_eV": 4.119, "highest_filled_state_shares": {"O": 0.95, "Si": 0.01, "Hf": 0.03, "Ge": 0.0, "Nb": 0.0}, "lowest_empty_state_shares": {"O": 0.38, "Si": 0.01, "Hf": 0.1, "Ge": 0.06, "Nb": 0.45}, "threshold_shift_V": 0.917, "largest_force_left_eV_per_angstrom": 0.07, "dopants": {"Ge": {"effective_coordination_number": 4.34, "oxygen_bond_angstrom": 1.792, "share_of_its_oxygens_on_Si": 0.09, "share_of_its_oxygens_on_Hf": 0.78}, "Nb": {"effective_coordination_number": 4.59, "oxygen_bond_angstrom": 1.916, "share_of_its_oxygens_on_Si": 0.09, "share_of_its_oxygens_on_Hf": 0.73}}, "Si_O_Si_bridges": 45, "oxygens_on_one_Si": 6, "O_O_bonds": 0}, "structure_from_the_learned_potentials": {"cell_angstrom": [10.5, 10.5, 29.0], "elements": "O Si O O O O Si O O O Si O O Si O O Si Si Si O O Si O O O Si Si O Si O O O Si O O Si Si O O Si O Si O Si O O O O Si Si O O Si O O Si O O Si O O O O O O O Si O O O Si O O O Hf O O O O O Hf O O Hf O O Hf O O O Hf O O O Hf O O O Hf O Hf O O O O O O O O O O O Hf O O Hf Hf Hf O O Hf O O Hf Hf Hf Hf Hf Hf Hf O O O Hf Hf Hf O O O O O O Hf O O O O Ge Ge Ge O O O O Nb Nb O O O Ge O O O Ge Ge O O O O", "tags": "0100100010110011011101001011001101001001100010000001001000010111011011111122122211121122122121122121112221121222221121222221212221111111211112121111111111111111111111111", "positions_angstrom": [[7.891, 5.193, 6.28], [9.411, 1.728, 10.214], [6.822, 0.282, 8.009], [1.609, 0.13, 7.96], [1.702, 1.502, 10.292], [0.536, 1.276, 5.838], [8.693, 3.921, 6.944], [8.406, 7.182, 7.981], [2.715, 7.898, 12.996], [0.491, 7.145, 7.873], [9.093, 4.575, 10.055], [7.854, 1.792, 9.806], [2.058, 3.404, 5.33], [9.74, 7.282, 8.92], [9.825, 6.038, 10.005], [6.755, 8.611, 9.918], [4.563, 2.6, 8.218], [1.78, 7.575, 11.685], [3.786, 3.897, 10.707], [7.722, 4.666, 10.883], [5.439, 8.671, 7.713], [9.721, 9.346, 11.258], [3.94, 5.146, 5.191], [1.858, 6.798, 5.6], [3.048, 5.003, 9.789], [4.308, 0.776, 5.89], [6.532, 5.059, 11.895], [0.666, 8.75, 11.738], [6.03, 9.64, 8.863], [7.02, 7.79, 5.807], [4.552, 5.776, 18.294], [8.143, 1.468, 13.56], [7.302, 1.797, 8.276], [9.611, 8.658, 9.766], [4.41, 7.724, 5.445], [0.564, 7.515, 6.277], [5.743, 7.66, 10.787], [9.622, 7.086, 5.649], [4.414, 2.258, 5.141], [2.362, 1.678, 11.77], [9.768, 0.487, 11.172], [1.221, 1.483, 8.762], [6.127, 2.892, 8.316], [3.434, 6.524, 5.927], [5.141, 4.443, 11.357], [3.928, 3.719, 7.264], [5.436, 10.142, 5.532], [4.317, 1.161, 7.481], [8.194, 6.815, 6.4], [3.628, 3.622, 5.675], [8.135, 2.38, 6.992], [1.155, 6.107, 12.139], [0.884, 2.815, 6.259], [3.536, 6.479, 7.537], [10.11, 1.41, 8.8], [1.424, 10.497, 6.338], [8.848, 4.271, 8.504], [2.868, 0.084, 5.602], [5.616, 8.594, 6.096], [9.869, 3.249, 10.642], [0.703, 9.109, 6.019], [6.448, 6.684, 11.862], [1.614, 5.968, 18.206], [5.059, 10.497, 9.868], [10.112, 3.799, 6.17], [4.012, 2.64, 9.711], [3.43, 6.472, 9.21], [1.507, 2.741, 7.775], [4.935, 6.783, 9.698], [8.539, 9.114, 12.325], [4.834, 10.25, 11.482], [2.444, 7.438, 10.175], [2.686, 3.98, 17.115], [3.259, 8.604, 19.711], [10.116, 0.728, 22.33], [8.369, 10.112, 22.043], [8.444, 9.031, 19.118], [6.617, 9.79, 23.855], [8.367, 7.388, 21.851], [8.364, 2.139, 21.843], [8.191, 3.292, 14.136], [1.462, 9.181, 15.349], [1.452, 6.373, 15.066], [4.865, 8.643, 23.432], [10.184, 6.674, 20.219], [6.173, 9.904, 15.343], [1.365, 8.644, 23.436], [1.365, 4.866, 22.045], [6.528, 0.798, 20.144], [4.865, 10.113, 22.04], [8.365, 3.39, 23.429], [2.99, 3.458, 19.682], [8.366, 4.864, 22.043], [9.864, 7.605, 17.061], [8.361, 7.158, 19.572], [3.117, 2.097, 23.799], [3.12, 7.348, 23.808], [6.327, 3.615, 19.996], [6.616, 5.977, 22.334], [4.667, 2.141, 17.782], [1.125, 2.384, 19.774], [3.493, 0.54, 11.924], [4.863, 4.865, 22.044], [6.612, 7.349, 23.803], [6.615, 2.098, 23.797], [3.012, 6.144, 20.233], [1.31, 1.538, 13.006], [4.862, 7.39, 21.848], [3.172, 0.793, 20.113], [4.863, 2.139, 21.843], [10.112, 2.096, 23.802], [1.365, 10.114, 22.042], [3.115, 0.728, 22.328], [1.362, 7.392, 21.853], [1.218, 9.174, 18.442], [8.608, 7.156, 15.564], [8.367, 8.642, 23.434], [0.764, 4.935, 16.592], [3.114, 9.79, 23.855], [1.362, 2.141, 21.846], [4.864, 3.39, 23.429], [10.117, 9.789, 23.859], [10.113, 7.347, 23.811], [1.46, 7.463, 19.661], [10.115, 5.98, 22.337], [10.428, 9.465, 16.557], [1.364, 3.392, 23.431], [6.617, 0.726, 22.328], [3.114, 5.98, 22.336], [8.29, 3.915, 19.743], [10.259, 0.843, 20.211], [3.941, 7.788, 15.52], [0.15, 3.25, 17.562], [7.518, 10.16, 13.694], [4.865, 7.231, 19.641], [5.049, 2.2, 19.739], [6.615, 4.538, 23.857], [6.627, 6.426, 20.289], [5.814, 8.308, 18.308], [9.718, 4.004, 13.1], [3.938, 9.907, 17.368], [10.115, 4.537, 23.859], [8.439, 0.432, 19.456], [3.113, 4.538, 23.859], [1.939, 1.252, 18.003], [9.534, 5.237, 15.594], [10.268, 3.675, 20.196], [1.301, 2.111, 14.647], [2.82, 10.108, 18.717], [3.098, 4.935, 18.686], [2.878, 1.771, 15.369], [8.424, 5.439, 18.554], [8.919, 9.157, 15.184], [9.366, 6.792, 13.658], [0.153, 5.502, 13.624], [5.33, 8.701, 16.45], [8.354, 2.32, 18.574], [6.034, 0.122, 12.47], [6.722, 7.366, 15.99], [3.122, 2.216, 17.032], [1.148, 3.878, 14.821], [6.815, 4.484, 13.379], [8.142, 2.848, 16.031], [2.397, 7.867, 14.713], [9.396, 2.123, 16.966], [2.888, 3.225, 11.876], [4.713, 8.625, 11.572], [9.339, 0.42, 17.542], [0.001, 1.342, 15.564]]}, "structure_after_r2SCAN": {"cell_angstrom": [10.5, 10.5, 29.0], "elements": "O Si O O O O Si O O O Si O O Si O O Si Si Si O O Si O O O Si Si O Si O O O Si O O Si Si O O Si O Si O Si O O O O Si Si O O Si O O Si O O Si O O O O O O O Si O O O Si O O O Hf O O O O O Hf O O Hf O O Hf O O O Hf O O O Hf O O O Hf O Hf O O O O O O O O O O O Hf O O Hf Hf Hf O O Hf O O Hf Hf Hf Hf Hf Hf Hf O O O Hf Hf Hf O O O O O O Hf O O O O Ge Ge Ge O O O O Nb Nb O O O Ge O O O Ge Ge O O O O", "tags": "0100100010110011011101001011001101001001100010000001001000010111011011111122122211121122122121122121112221121222221121222221212221111111211112121111111111111111111111111", "positions_angstrom": [[7.891, 5.193, 6.28], [9.411, 1.748, 10.207], [6.822, 0.282, 8.009], [1.609, 0.13, 7.96], [1.734, 1.476, 10.282], [0.536, 1.276, 5.838], [8.693, 3.921, 6.944], [8.406, 7.182, 7.981], [2.851, 8.097, 12.821], [0.491, 7.145, 7.873], [9.093, 4.58, 10.05], [7.855, 1.803, 9.805], [2.058, 3.404, 5.33], [9.74, 7.282, 8.92], [9.803, 6.054, 10.02], [6.813, 8.642, 9.89], [4.563, 2.6, 8.218], [1.865, 7.707, 11.587], [3.77, 3.962, 10.672], [7.71, 4.62, 10.862], [5.439, 8.671, 7.713], [9.763, 9.365, 11.185], [3.94, 5.146, 5.191], [1.858, 6.798, 5.6], [3.042, 5.089, 9.782], [4.308, 0.776, 5.89], [6.524, 5.075, 11.851], [0.722, 8.843, 11.669], [6.03, 9.64, 8.863], [7.02, 7.79, 5.807], [5.026, 6.232, 17.999], [8.449, 1.574, 13.393], [7.302, 1.797, 8.276], [9.649, 8.687, 9.704], [4.41, 7.724, 5.445], [0.564, 7.515, 6.277], [5.821, 7.718, 10.806], [9.622, 7.086, 5.649], [4.414, 2.258, 5.141], [2.433, 1.709, 11.724], [9.778, 0.502, 11.149], [1.221, 1.483, 8.762], [6.127, 2.892, 8.316], [3.434, 6.524, 5.927], [5.123, 4.504, 11.314], [3.928, 3.719, 7.264], [5.436, 10.142, 5.532], [4.317, 1.161, 7.481], [8.194, 6.815, 6.4], [3.628, 3.622, 5.675], [8.135, 2.38, 6.992], [1.297, 6.236, 12.064], [0.884, 2.815, 6.259], [3.536, 6.479, 7.537], [10.112, 1.43, 8.797], [1.424, 10.497, 6.338], [8.848, 4.271, 8.504], [2.868, 0.084, 5.602], [5.616, 8.594, 6.096], [9.876, 3.26, 10.65], [0.703, 9.109, 6.019], [6.523, 6.694, 11.824], [2.075, 6.341, 17.967], [5.043, 10.494, 9.839], [10.112, 3.799, 6.17], [4.002, 2.685, 9.704], [3.457, 6.545, 9.189], [1.507, 2.741, 7.775], [4.938, 6.875, 9.741], [8.565, 9.071, 12.214], [4.962, 10.36, 11.473], [2.484, 7.575, 10.071], [3.172, 4.338, 16.859], [3.74, 9.026, 19.439], [10.609, 1.233, 22.076], [8.862, 10.617, 21.789], [8.639, 9.518, 19.155], [7.11, 10.295, 23.601], [8.86, 7.894, 21.597], [8.857, 2.644, 21.59], [8.289, 3.391, 13.93], [1.704, 9.317, 15.231], [1.823, 6.533, 14.894], [5.358, 9.148, 23.178], [10.667, 7.126, 19.953], [6.447, 10.248, 15.143], [1.858, 9.149, 23.182], [1.858, 5.371, 21.792], [6.954, 1.302, 19.94], [5.358, 10.618, 21.786], [8.858, 3.895, 23.176], [3.485, 3.9, 19.417], [8.859, 5.369, 21.789], [9.894, 8.134, 17.188], [8.907, 7.612, 19.169], [3.61, 2.602, 23.545], [3.613, 7.854, 23.554], [6.752, 4.099, 19.731], [7.109, 6.482, 22.08], [5.161, 2.51, 17.498], [1.563, 2.854, 19.508], [3.612, 0.628, 11.93], [5.356, 5.37, 21.79], [7.105, 7.854, 23.549], [7.108, 2.603, 23.543], [3.525, 6.582, 19.974], [1.408, 1.565, 12.984], [5.355, 7.895, 21.594], [3.669, 1.223, 19.871], [5.356, 2.644, 21.589], [10.605, 2.601, 23.548], [1.858, 10.619, 21.789], [3.608, 1.233, 22.074], [1.855, 7.897, 21.599], [1.624, 9.585, 18.248], [8.884, 7.477, 15.519], [8.86, 9.147, 23.18], [1.199, 5.188, 16.46], [3.607, 10.295, 23.602], [1.855, 2.646, 21.592], [5.357, 3.895, 23.175], [10.61, 10.294, 23.605], [10.606, 7.852, 23.558], [1.956, 7.88, 19.419], [10.608, 6.485, 22.083], [10.703, 9.86, 16.381], [1.857, 3.897, 23.178], [7.11, 1.232, 22.074], [3.607, 6.485, 22.082], [8.732, 4.379, 19.552], [10.754, 1.322, 19.966], [4.236, 8.06, 15.294], [0.619, 3.491, 17.432], [7.712, 10.315, 13.51], [5.379, 7.656, 19.391], [5.495, 2.675, 19.478], [7.108, 5.043, 23.603], [7.164, 6.89, 19.996], [6.233, 8.735, 18.009], [9.775, 4.284, 13.05], [4.279, 10.257, 17.078], [10.608, 5.042, 23.605], [8.856, 0.885, 19.362], [3.606, 5.043, 23.605], [2.428, 1.647, 17.78], [9.976, 5.682, 15.63], [10.737, 4.163, 19.97], [1.604, 2.298, 14.542], [3.24, 10.532, 18.488], [3.596, 5.362, 18.404], [3.259, 2.098, 15.129], [8.894, 5.789, 18.266], [9.236, 9.434, 15.028], [9.601, 7.055, 13.618], [0.319, 5.713, 13.59], [5.604, 9.023, 16.214], [8.774, 2.765, 18.399], [6.217, 0.37, 12.322], [6.983, 7.657, 15.708], [3.604, 2.574, 16.773], [1.324, 4.038, 14.696], [6.779, 4.497, 13.332], [8.63, 3.189, 15.811], [2.671, 8.06, 14.546], [9.775, 2.44, 16.859], [2.874, 3.281, 11.835], [4.943, 8.743, 11.689], [9.567, 0.739, 17.415], [0.41, 1.501, 15.574]]}, "run_times": ["melt and quench of 2 cells with the learned potential PET-MAD, 64 runs (169 atoms): 3,325 to 6,371 s each on 4 vCPUs (AMD EPYC, Intel Xeon).", "r²SCAN relaxation, 128 runs (169 atoms): 109 to 1,990 s each on 16 vCPUs (AMD EPYC, Intel Xeon).", "HSE06 single point, 4 runs (169 atoms): 419 to 728 s each on 16 vCPUs (AMD EPYC, Intel Xeon)."]}